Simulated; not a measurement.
{"formula": "Au6Al2Ge", "space_group": "C2/m", "property": "Bader charges", "method": {"name": "r²SCAN, with Bader's analysis of the density", "program": "our DFT code", "known_error": "In our tests on over 100 crystals, our DFT code's and VASP's mean charges of an element differed by 0.01 e in the median, and by about 0.3 e at most, in perchlorates, where our DFT code's match a calculation with all the electrons."}, "notes": ["Sites are numbered by element in the order of the structure's list, and are given only where an element's atoms differ by 0.05 e or more.", "A Bader charge is not an oxidation state: in a salt it's usually smaller, and in an alloy it also counts how the atoms share the space.", "Our own script averages the atoms' charges, and gives any maximum of the density on a bond between two like atoms of a non-metal or metalloid to those atoms.", "Electrons between the atoms, as in an electride, count as an atom's unless the density has a maximum there.", "The values leave out spin–orbit coupling."], "values": {"mean_charges_e": {"Au": -0.74, "Al": 1.95, "Ge": 0.52}, "charges_of_unlike_sites_e": {"Au1": -0.67, "Au2": -0.41, "Au3": -1.12}, "mean_basin_volumes_Å3": {"Au": 22.4, "Al": 6.9, "Ge": 15.1}}, "structure": {"cell": {"a": 8.095, "b": 4.563, "c": 8.954, "beta": 99.13}, "sites": [["Au", "4i", 0.0976, 0, 0.7244], ["Au", "4i", 0.3447, 0, 0.0714], ["Au", "4i", 0.4082, 0, 0.628], ["Al", "4i", 0.2463, 0, 0.3533], ["Ge", "2a", 0, 0, 0]], "relaxed_in": "r²SCAN", "starting_structure": "a calculated one from the Alexandria database"}, "ground_state": {"method": "r²SCAN", "program": "our DFT code", "energy_above_hull_meV_per_atom": 72, "magnetic_order": "none"}, "run_times": {"this_property": ["Our DFT code, r²SCAN single point with Bader charges (9 atoms, 576 k-points): 14 s on 16 vCPUs (AMD EPYC)."]}}